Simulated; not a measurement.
{"formula": "KNiIrCl6", "space_group": "P312", "property": "refractive index and optical absorption", "method": {"name": "r²SCAN+U+rVV10 by independent particles, moved to HSE06's gap, without excitons, local fields, phonons or spin–orbit coupling", "program": "dft", "known_error": "We have no test on magnets, and in our tests on 54 other crystals with direct gaps over 1.2 eV, it missed the refractive index measured below the gap by 3% on average."}, "notes": ["In a magnet one shift for all transitions is crude, and those within an ion's own shell, which colour many such crystals, are missing. If p, d or f levels of Ir form a band edge, spin–orbit coupling mixes them, which can brighten a weak or forbidden transition, though not one that parity forbids.", "Spin–orbit coupling, which is left out, narrows the band gap by an estimated 0.18 eV, and may move the onsets by as much.", "The onsets share the error of HSE06's gap. In our tests on 44 magnetic insulators of 3d metals, HSE06 missed the measured gap, mostly an edge of absorption, by 0.7 eV on average, and was usually too wide.", "The remaining notes are on the crystal's structure and ground state.", "In our tests on five chlorides and bromides, the gap in r²SCAN with a U was up to 1.5 eV too narrow.", "With spin–orbit coupling a gap in r²SCAN+U+rVV10 is usually too narrow, so it needn't be nearer the real one than the gap without.", "r²SCAN+U+rVV10 can choose the wrong magnetic order, or give one to a crystal that really has none."], "caution": "The crystal's structure or ground state is in some doubt; see the notes after the results.", "structure": {"cell": {"a": 6.141, "c": 6.929}, "sites": [["K", "1a", 0, 0, 0], ["Ni", "1d", "1/3", "2/3", 0.5], ["Ir", "1f", "2/3", "1/3", 0.5], ["Cl", "6l", 0.3639, 0.0071, 0.3077]], "relaxed_in": "r²SCAN+U+rVV10 (U = 2.4 eV on Ni)", "starting_structure": "a calculated one from the Alexandria database"}, "values": {"refractive_index_at_long_wavelengths": 1.85, "electronic_permittivity": 3.44, "refractive_index_at_589_nm": 1.9, "refractive_index_at_589_nm_by_polarisation": {"across c": 1.92, "along c": 1.85}, "birefringence_at_long_wavelengths": 0.061, "birefringence_at_589_nm": 0.075, "abbe_number": 26, "onset_of_direct_absorption_at_1_per_μm_eV": 3.68, "onset_above_band_gap_eV": 0.1, "onset_of_direct_absorption_at_10_per_μm_eV": 4.01, "direct_absorption_at_589_nm_per_μm": 0, "efficiency_of_an_ideal_solar_cell_0.5_μm_thick_by_direct_absorption_percent": 0.6}, "ground_state": {"method": "r²SCAN+U+rVV10", "program": "dft", "energy_above_hull_meV_per_atom": 22, "magnetic_order": "ferromagnetic", "kind_of_order_is_decided_in_this_method": false}, "notes_on_the_results": {"notes": ["Every transition is moved up by 1.25 eV, which makes the least direct gap 3.67 eV, as in HSE06. The band gap in HSE06 is 3.58 eV, and without a phonon or the flip of a spin nothing is absorbed between the two.", "The transition across r²SCAN+U+rVV10's least direct gap, at M, is weak: its Kane energy 2|p|²/m is 0.05 eV, as a mean over polarisations (0.06 across c and 0.04 along c). That is summed over the 2 transitions within about 0.03 eV of the lowest. The first transition at that point whose mean Kane energy is 1 eV or more lies 2.57 eV higher.", "The polarisations' onsets lie close together: their spread, from where one reaches 1 per μm to where all do, is 0.01 eV.", "Up to 11 eV, the mean ε₂, smoothed by 0.1 eV, has peaks of 1.2 at 4.1 eV, 4.6 at 6.5 eV, 3.9 at 7.3 eV and 2.6 at 8.5 eV.", "The remaining notes are on the crystal's structure and ground state.", "The magnetic order is undecided, since the lowest states are too close to rank with confidence.", "The gap depends on the order: in r²SCAN+U+rVV10 and on the same k-points, another state, with opposed spins and no net moment, has a gap that is 0.05 eV wider."]}, "run_times": {"this_property": ["HSE06 single point with band energies (9 atoms, 48 k-points, bands at 2 k-points, spin-polarised): 75 s on 16 vCPUs (Intel Xeon).", "r²SCAN+U+rVV10 single point with independent-particle optics (9 atoms, 192 k-points, 96 bands, k·p interpolation between the k-points, spin-polarised): 2.1 min on 4 vCPUs (Intel Xeon).", "r²SCAN+U+rVV10 single point with independent-particle optics (9 atoms, 192 k-points, 1 k-point for the optics, 27 empty bands, spin-polarised): 2.6 min on 4 vCPUs (Intel Xeon).", "Together these used 39 vCPU-minutes."]}}